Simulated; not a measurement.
{"series": "Binding of L, with a charge of −1, to give Cr(III) with 6 × L, at a net charge of −3", "what_changes": "the ligand L", "about": "These values are gathered from the members' own records, and the series may have further members that aren't given here. A pair of members is compared in the methods that have both. The methods disagree on it if two put it in opposite orders, each by more than any stated margin, and it's otherwise too close to tell if one is within that margin. Signs are counted likewise. A percentage is null where the mean size is within the margin. Agreement between methods doesn't show that they're right.", "quantities": [{"quantity": "log₁₀ K of binding, with 12 outer waters", "methods_and_checks": ["Single points in def2-TZVPD and SMD water, with any CCSD(T) in a local approximation (DLPNO) and near its basis limit, on B3LYP-D4's structures and vibrations of the lowest forms that a learned potential proposed, at 25 °C. Any CCSD(T) has ωB97M-V's outer waters. All methods share their arrangements, which scatter by about 6 kJ/mol a solute, so small differences between members may be chance. Against 553 binding constants that were measured, or follow from measured constants, ωB97M-V's values with 12 outer waters were 2.5 powers of ten off on average (50% of their mean size), with a mean error of +1.8. The other methods' average misses were: PBE0-D3(BJ) 3.3, r²SCAN-D4 2.9, CCSD(T) 2.5 (on 131). Between like-charged cases that differ only in the ion or the ligand, the 2741 changes were off by 67% of their measured mean size, and 92% of the 1754 of a power of ten or more had the right sign. Within one oxidation state, the 2708 changes were off by 67% of their measured mean size, and 92% of the 1736 of a power of ten or more had the right sign. The check of ωB97M-V, whose marks were 2 powers of ten, 50% and 85%, was missed."], "members": [{"member": "chloride, as Cl⁻", "note": "[CrCl₅(H₂O)]²⁻ + Cl⁻ ⇌ [CrCl₆]³⁻ + H₂O.", "ωB97M-V": -7.0, "PBE0-D3(BJ)": -6.5, "r²SCAN-D4": -8.0}, {"member": "fluoride, as F⁻", "note": "[CrF₅(H₂O)]²⁻ + F⁻ ⇌ [CrF₆]³⁻ + H₂O.", "ωB97M-V": -1.7, "PBE0-D3(BJ)": -2.1, "r²SCAN-D4": -2.7}], "agreement": {"margin": 0.5, "all methods": {"on_each_member's_sign": {"agree": 2, "disagree": 0}, "on_each_pair's_order": {"agree": 1, "disagree": 0}}, "PBE0-D3(BJ) against ωB97M-V": {"on_each_member's_sign": {"agree": 2, "disagree": 0}, "on_each_pair's_order": {"agree": 1, "disagree": 0}, "mean_difference": 0.05, "mean_absolute_difference_as_percent_of_the_mean_size": 10.3, "mean_absolute_difference_in_changes_between_members_as_percent_of_their_mean_size": 17.0}, "r²SCAN-D4 against ωB97M-V": {"on_each_member's_sign": {"agree": 2, "disagree": 0}, "on_each_pair's_order": {"agree": 1, "disagree": 0}, "mean_difference": -1.0, "mean_absolute_difference_as_percent_of_the_mean_size": 23.0, "mean_absolute_difference_in_changes_between_members_as_percent_of_their_mean_size": 0.0}}}, {"quantity": "log₁₀ K of binding, with no outer waters", "methods_and_checks": ["Single points in def2-TZVPD and SMD water, with any CCSD(T) in a local approximation (DLPNO) and near its basis limit, on B3LYP-D4's structures and vibrations of the lowest forms that a learned potential proposed, at 25 °C. Each species' form was chosen by ωB97M-V, allowing for outer waters, and so needn't be its lowest without them, or in another method. Against 553 binding constants that were measured, or follow from measured constants, ωB97M-V's values with no outer waters were 9.3 powers of ten off on average (185% of their mean size), with a mean error of +9.3. The other methods' average misses were: PBE0-D3(BJ) 10.0, r²SCAN-D4 10.1, LC-ωPBE-D3(BJ) 10.4, CCSD(T) 9.1 (on 188). Between like-charged cases that differ only in the ion or the ligand, the 2741 changes were off by 121% of their measured mean size, and 93% of the 1754 of a power of ten or more had the right sign. Within one oxidation state, the 2708 changes were off by 120% of their measured mean size, and 93% of the 1736 of a power of ten or more had the right sign. The check of ωB97M-V, whose marks were 2 powers of ten, 50% and 85%, was missed."], "members": [{"member": "chloride, as Cl⁻", "note": "[CrCl₅(H₂O)]²⁻ + Cl⁻ ⇌ [CrCl₆]³⁻ + H₂O.", "ωB97M-V": -4.3, "PBE0-D3(BJ)": -4.4, "r²SCAN-D4": -4.6, "LC-ωPBE-D3(BJ)": -4.4}, {"member": "fluoride, as F⁻", "note": "[CrF₅(H₂O)]²⁻ + F⁻ ⇌ [CrF₆]³⁻ + H₂O.", "ωB97M-V": 6.9, "PBE0-D3(BJ)": 6.5, "r²SCAN-D4": 7.3, "LC-ωPBE-D3(BJ)": 6.3}], "agreement": {"margin": 0.5, "all methods": {"on_each_member's_sign": {"agree": 2, "disagree": 0}, "on_each_pair's_order": {"agree": 1, "disagree": 0}}, "PBE0-D3(BJ) against ωB97M-V": {"on_each_member's_sign": {"agree": 2, "disagree": 0}, "on_each_pair's_order": {"agree": 1, "disagree": 0}, "mean_difference": -0.25, "mean_absolute_difference_as_percent_of_the_mean_size": 4.5, "mean_absolute_difference_in_changes_between_members_as_percent_of_their_mean_size": 2.7}, "r²SCAN-D4 against ωB97M-V": {"on_each_member's_sign": {"agree": 2, "disagree": 0}, "on_each_pair's_order": {"agree": 1, "disagree": 0}, "mean_difference": 0.05, "mean_absolute_difference_as_percent_of_the_mean_size": 6.2, "mean_absolute_difference_in_changes_between_members_as_percent_of_their_mean_size": 6.2}, "LC-ωPBE-D3(BJ) against ωB97M-V": {"on_each_member's_sign": {"agree": 2, "disagree": 0}, "on_each_pair's_order": {"agree": 1, "disagree": 0}, "mean_difference": -0.35, "mean_absolute_difference_as_percent_of_the_mean_size": 6.3, "mean_absolute_difference_in_changes_between_members_as_percent_of_their_mean_size": 4.5}}}, {"quantity": "the product's shortest bond from the centre to that ligand, in Å", "methods_and_checks": ["B3LYP-D4 in C-PCM water, with no outer waters. Each species' form was chosen by ωB97M-V, allowing for outer waters, and so needn't be its lowest without them, or in another method."], "members": [{"member": "chloride, as Cl⁻", "note": "In [CrCl₆]³⁻.", "B3LYP-D4": 2.421}, {"member": "fluoride, as F⁻", "note": "In [CrF₆]³⁻.", "B3LYP-D4": 1.946}]}]}